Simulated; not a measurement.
{"formula": "Li2TlCoO4", "space_group": "I-42m", "property": "relaxed structure and formation energy", "method": {"name": "r²SCAN+U (U = 2.3 eV on Co)", "program": "dft", "known_error": "On oxides and halides with a U in our tests, it missed measured formation enthalpies by 0.03 eV per atom and volumes by 1% on average. Its competing phases and elements may have used any of our builds. Put on one zero, their energies agreed within 0.13 meV per atom in nine of ten, but about one magnetic run in fifty ended in another state."}, "notes": ["A learned potential took the relaxation's first steps, and DFT finished it. No distortion of lower symmetry was looked for, except any that an order of spins or orbitals brings, so the crystal may be unstable against one.", "The values with spin–orbit coupling rest on a further run, with no atom moved and the spins started along c. All the others leave it out.", "The hull is built from a list of measured and predicted phases of these elements, in the same method. Most of those were relaxed by a learned potential and then loosely by DFT, which in a few left the potential's cell as it was.", "The energies of the metals with a U, and of O₂, F₂ and Cl₂, each have a shift that is fitted to measured formation enthalpies.", "The formation energy is relative to bcc Li, hcp Tl, Co's fitted energy and O₂'s fitted energy.", "Our list of phases has no other structure of this formula, so none was compared.", "In our tests on oxides, the gap in r²SCAN with a U missed measured ones by 0.5 eV on average, and was about as often too wide as too narrow.", "r²SCAN+U can choose the wrong magnetic order, or give one to a crystal that really has none."], "caution": "Some of these results are doubtful; see the notes after them.", "structure": {"cell": {"a": 4.87, "c": 7.929}, "sites": [["Li", "4d", 0, 0.5, 0.25], ["Tl", "2a", 0, 0, 0], ["Co", "2b", 0, 0, 0.5], ["O", "8i", 0.2239, 0.2239, 0.3686]], "relaxed_in": "r²SCAN+U (U = 2.3 eV on Co)", "before_relaxation": {"source": "a calculated one from the Alexandria database", "space_group": "I-42m", "cell": {"a": 4.861, "c": 8.449}, "sites": [["Li", "4d", 0, 0.5, 0.25], ["Tl", "2a", 0, 0, 0], ["Co", "2b", 0, 0, 0.5], ["O", "8i", 0.2221, 0.2221, 0.372]]}}, "values": {"formation_energy_eV_per_atom": -1.423, "energy_above_hull_meV_per_atom": 103, "band_gap_eV": 0.97, "gap_is_direct": false, "least_direct_gap_eV": 1.39, "density_g_per_cm3": 6.03, "volume_Å3_per_atom": 11.75, "magnetic_order": "ferromagnetic", "kind_of_order_is_decided_in_this_method": false, "net_moment_μB_per_formula_unit": 4.0, "formation_energy_with_spin_orbit_eV_per_atom": -1.415, "band_gap_with_spin_orbit_eV": 0.99, "dimensions_of_bonding": 3, "is_polar": false, "nearest_neighbours_Å": {"Co–O": 1.86, "Li–O": 1.97, "Tl–O": 2.17}, "neighbours": {"Li": "4 O at 1.97 Å [LiO₄ tetrahedron, angles 103 to 123°]", "Tl": "4 O at 2.17 Å [TlO₄ tetrahedron, angles 103 to 123°]", "Co": "4 O at 1.86 Å [CoO₄ tetrahedron]", "O": "1 Co at 1.86 Å, 2 Li at 1.97 Å and 1 Tl at 2.17 Å"}, "shortest_distances_of_other_pairs_Å": {"Li–Tl": 3.14, "Li–Co": 3.14, "Li–Li": 3.44, "Tl–Co": 3.44}, "lowest_mixture_of_other_formulas": [{"formula": "LiCoO2", "space_group": "R-3m", "share_of_atoms": 0.5, "formation_energy_eV_per_atom": -1.699, "structure_is_from": "the Materials Project"}, {"formula": "LiTlO2", "space_group": "P4/nmm", "share_of_atoms": 0.5, "formation_energy_eV_per_atom": -1.353, "structure_is_from": "our own calculations"}], "energy_above_that_mixture_meV_per_atom": 103}, "notes_on_the_results": {"notes": ["Through its 4 O, Li shares corners with 4 Li (Li–O–Li 122°), 4 Tl and 4 Co. Through its 4 O, Tl shares corners with 8 Li and 4 Co. Through its 4 O, Co shares corners with 8 Li and 4 Tl.", "The magnetic order is undecided, since the lowest states are too close to rank with confidence.", "The gap depends on the order: in r²SCAN+U and on the same k-points, another state, with opposed spins and no net moment, has a gap that is 0.26 eV wider.", "Occupations of the d shells' natural orbitals, out of 1 for each spin, with U = 2.3 eV on Co: Co, majority 1.00, 0.99 × 4 and minority 0.98, 0.37, 0.22 × 2, 0.20.", "The electrons with a U may settle in several states, and this is the lowest that a search found in this cell.", "The band gap runs from the top of the valence bands at the zone-boundary point k = (0.5, 0.5, 0.5) in the minority spin to the bottom of the conduction bands at Γ in the other. The least direct gap within one spin lies at Γ. Here k is in the reciprocal axes of the conventional cell."]}, "run_times": {"relaxation_and_ground_state": ["The learned potential PET-OMat, first guess at the structure, which DFT may not use (8 atoms): 10 s on 4 vCPUs (AMD EPYC).", "r²SCAN+U single point, 12 runs (spin-polarised): from 5 s (8 atoms, 5×5×5 k-mesh) to 26 s (8 atoms, 8×8×8 k-mesh) on 4 vCPUs, summing to 2.9 min.", "r²SCAN+U single point, 2 runs (spin-polarised): 15 s (16 atoms, 256 k-points) and 46 s (32 atoms, 128 k-points) on 16 vCPUs.", "r²SCAN+U search for the lowest filling of the orbitals, 2 runs (8 atoms, 3×3×3 k-mesh, spin-polarised, light settings): 4 to 35 s each on 4 vCPUs.", "r²SCAN+U relaxation, 2 runs (8 atoms, 5×5×5 k-mesh, spin-polarised): 17 s (2 steps) and 23 s (7 steps) on 4 vCPUs (Intel Xeon).", "r²SCAN+U single point (8 atoms, 75 k-points, light settings): 5 s on 4 vCPUs (Intel Xeon).", "r²SCAN+U single point with band energies (8 atoms, 8×8×8 k-mesh, bands at 114 k-points, spin-polarised): 10 s on 16 vCPUs (AMD EPYC).", "r²SCAN+U single point with band energies, 2 runs (8 atoms, spin-polarised): 7 s (5×5×5 k-mesh, bands at 11 k-points) and 23 s (8×8×8 k-mesh, bands at 6 k-points) on 4 vCPUs.", "r²SCAN+U+SOC single point with band energies (8 atoms, 5×5×5 k-mesh, bands at 11 k-points): 21 s on 4 vCPUs (Intel Xeon).", "Together these used 40 vCPU-minutes."]}}